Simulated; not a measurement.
{"material": "Hf₂Ga₃ on H-terminated diamond(001)", "family": "contacts to diamond", "design": {"semiconductor": "diamond", "face": "(001)", "contact": "Hf2Ga3", "termination": "H"}, "name": "Hf₂Ga₃ on H-terminated diamond(001)", "semiconductor": "diamond", "semiconductor_face": "(001)", "contact": "Hf2Ga3", "contact_structure": "relaxed from COD 1522706", "contact_space_group": "Fdd2", "spin": "none, so any magnetic order is left out", "terminating_element": "H", "segregated_element": null, "method": "Periodic cells of alternating semiconductor and contact, each with two interfaces and its own orientation of the contact, which takes the strain. The learned potential PET-MAD chose each cell's endings and arrangement. Our DFT code then relaxed all but the semiconductor's middle in r²SCAN (PAW, 480 eV). A barrier joins r²SCAN's Fermi level to the bulk's HSE06 band edges through the electrostatic potential in that middle, with spin–orbit coupling in the valence edge. It and the interface energy are means of the cell's two interfaces. The interface energy is against the bulk semiconductor and the strained contact, whose strain energy is the learned potential's, at the chemical potentials given, which are in the middle of any range that is left free, and against the pure element for any added atoms. That with no reservoir has each cell at the potentials that favour it least, of those that the two crystals allow. A relaxation has settled once its forces are under 0.12 eV/Å and the next step promises under 0.03 eV, or once they are under 0.35 eV/Å and two steps have gained under 0.03 eV.", "check_against_measurements": {"summary": "This method failed its comparison with measurements on such contacts. Against published hole barriers of 38 contacts on bare or terminated diamond, it was 0.62 eV off (root mean square), and 0.31 eV too high on average. The difference between two contacts or terminations was 0.66 eV off, which ties with the 0.67 eV of predicting none. Compounds and interface energies are unchecked. That comparison came before terminated faces were made to keep their order, and a rerun of most of those cases was no better. The calculated gap is 5.30 eV, against a measured 5.47 (as quoted by Baumann and Nemanich, Journal of Applied Physics 83, 2072, 1998). So these values are this method's, and aren't known to be a real contact's.", "properties": {}}, "notes": ["with one cell, the barrier is that of the arrangement found, and another search could give a different one", "every interface is clean and at 0 K; the search lets the outer 3 to 4 Å of each crystal mix, which for a reactive metal can take up most or all of the contact, as that may be only 11 Å thick", "the search is short and can miss the lowest arrangement, and the barriers have no image lowering or band bending", "the k-mesh is shifted to leave out the zone's centre, so states at a band's very edge aren't sampled; a negative barrier means that the Fermi level lies in the band, and its size is rough", "VASP supplied the band edges' small steps from the k-mesh to the true extrema, and the spin–orbit shift", "each face has one terminating atom for each of its outer atoms, and the search favoured arrangements that keep that layer on it under the contact"], "electron_barrier_eV": 4.68, "hole_barrier_eV": 0.62, "hse06_band_gap_eV": 5.3, "interface_energy_J_per_m2": 1.78, "interface_energy_with_no_reservoir_J_per_m2": 1.78, "values_are": "means over the cells", "cells_without_a_result": 0, "barrier_standard_error_eV": 0.14, "barrier_standard_error_is": "from the 0.14 eV by which such a contact's cells usually scatter", "chemical_potentials_against_the_elements_eV": {"C": 0.0, "Hf": -0.7, "Ga": -0.47}, "cells": [{"contact_face": "(100)", "contact_strains_percent": [6.0, -3.3], "area_angstrom2": 38.0, "formula": "C120H12Ga21Hf14", "electron_barrier_eV": 4.68, "hole_barrier_eV": 0.62, "interface_energy_J_per_m2": 1.78, "k_mesh": [6, 4, 1], "largest_force_eV_per_angstrom": 0.332, "relaxation_settled": true, "thickest_mixed_layer_angstrom": 0.0, "contact_atoms": 35, "contact_atoms_over_3.6_angstrom_from_the_semiconductors": 35, "structure_from_the_learned_potential": {"lattice_angstrom": [[2.518, 5.035, 0.0], [-5.035, 5.035, 0.0], [1.906, 2.633, 39.376]], "species": ["Ga", "Ga", "Hf", "Hf", "Ga", "Ga", "Hf", "Ga", "H", "H", "H", "H", "H", "H", "C", "C", "C", "C", "C", "C", "C", "C", "C", "C", "C", "C", "C", "C", "C", "C", "C", "C", "C", "C", "C", "C", "C", "C", "C", "C", "C", "C", "C", "C", "C", "C", "C", "C", "C", "C", "C", "C", "C", "C", "C", "C", "C", "C", "C", "C", "C", "C", "C", "C", "C", "C", "C", "C", "C", "C", "C", "C", "C", "C", "C", "C", "C", "C", "C", "C", "C", "C", "C", "C", "C", "C", "C", "C", "C", "C", "C", "C", "C", "C", "C", "C", "C", "C", "C", "C", "C", "C", "C", "C", "C", "C", "C", "C", "C", "C", "C", "C", "C", "C", "C", "C", "C", "C", "C", "C", "C", "C", "C", "C", "C", "C", "C", "C", "C", "C", "C", "C", "C", "C", "H", "H", "H", "H", "H", "H", "Ga", "Hf", "Ga", "Ga", "Hf", "Hf", "Ga", "Ga", "Ga", "Hf", "Hf", "Ga", "Ga", "Hf", "Ga", "Ga", "Hf", "Ga", "Ga", "Hf", "Hf", "Ga", "Ga", "Hf", "Ga", "Ga", "Hf"], "cartesian_positions_angstrom": [[-0.096, 6.614, -14.506], [-0.132, 2.998, -14.005], [2.12, 4.997, -13.859], [-1.844, 4.94, -12.996], [-1.442, 7.935, -12.601], [-3.765, 6.741, -12.213], [-1.492, 1.949, -11.813], [0.408, 4.124, -11.59], [-1.253, 2.526, -8.93], [-3.772, 5.063, -8.943], [1.261, 5.039, -8.929], [-1.276, 7.529, -8.945], [-3.773, 7.532, -8.935], [-1.25, 5.058, -8.937], [-3.774, 5.489, -7.938], [-1.259, 2.064, -7.927], [-1.256, 7.106, -7.935], [1.264, 5.485, -7.928], [-1.26, 5.49, -7.933], [-3.77, 7.104, -7.93], [0.001, 7.464, -7.125], [0.008, 0.093, -7.126], [0.003, 2.423, -7.124], [-0.001, 5.132, -7.125], [-2.519, 5.129, -7.126], [-2.512, 7.461, -7.122], [-2.515, 3.778, -6.311], [-2.517, 8.813, -6.31], [-0.001, 3.78, -6.31], [0.003, 1.257, -6.136], [0.002, 6.297, -6.138], [-2.514, 6.293, -6.136], [1.259, 3.777, -5.381], [-1.258, 3.782, -5.384], [-1.258, 8.813, -5.387], [-3.776, 6.295, -5.288], [-1.256, 6.295, -5.288], [1.262, 6.298, -5.287], [1.26, 2.527, -4.445], [-3.775, 5.025, -4.446], [-1.26, 2.533, -4.449], [-1.259, 5.028, -4.447], [1.258, 5.029, -4.447], [-1.258, 7.566, -4.452], [0.0, 0.0, -3.561], [0.0, 2.518, -3.561], [0.0, 5.036, -3.561], [0.0, 7.553, -3.561], [-2.518, 5.036, -3.561], [-2.518, 7.553, -3.561], [0.0, 1.259, -2.67], [0.0, 3.777, -2.67], [0.0, 6.294, -2.67], [-2.518, 3.777, -2.67], [-2.518, 6.294, -2.67], [-2.518, 8.812, -2.67], [-1.259, 8.812, -1.78], [-3.777, 6.294, -1.78], [1.259, 3.777, -1.78], [-1.259, 1.259, -1.78], [-1.259, 3.777, -1.78], [-1.259, 6.294, -1.78], [-3.777, 5.036, -0.89], [-3.777, 7.553, -0.89], [1.259, 5.036, -0.89], [-1.259, 2.518, -0.89], [-1.259, 5.036, -0.89], [-1.259, 7.553, -0.89], [0.0, 7.553, 0.0], [-2.518, 5.036, 0.0], [-2.518, 7.553, 0.0], [0.0, 0.0, 0.0], [0.0, 2.518, 0.0], [0.0, 5.036, 0.0], [-2.518, 3.777, 0.89], [-2.518, 6.294, 0.89], [-2.518, 8.812, 0.89], [0.0, 1.259, 0.89], [0.0, 3.777, 0.89], [0.0, 6.294, 0.89], [-1.259, 1.259, 1.78], [-1.259, 3.777, 1.78], [-1.259, 6.294, 1.78], [-1.259, 8.812, 1.78], [-3.777, 6.294, 1.78], [1.259, 3.777, 1.78], [-1.259, 2.518, 2.67], [-1.259, 5.036, 2.67], [-1.259, 7.553, 2.67], [-3.777, 5.036, 2.67], [-3.777, 7.553, 2.67], [1.259, 5.036, 2.67], [0.0, 0.0, 3.561], [0.0, 2.518, 3.561], [0.0, 5.036, 3.561], [-2.518, 2.518, 3.561], [-2.518, 5.036, 3.561], [-2.518, 7.553, 3.561], [-2.52, 3.763, 4.45], [0.004, 6.307, 4.447], [-2.519, 8.798, 4.447], [-0.003, 1.271, 4.445], [-2.518, 6.307, 4.446], [-0.002, 3.764, 4.444], [-1.264, 8.799, 5.333], [-3.779, 6.306, 5.333], [-1.257, 6.308, 5.332], [-1.256, 1.276, 5.337], [-1.256, 3.763, 5.337], [1.255, 3.757, 5.335], [-3.781, 5.032, 6.173], [-1.265, 5.038, 6.172], [1.256, 5.036, 6.171], [-1.262, 7.555, 6.272], [-1.262, 2.516, 6.28], [1.256, 2.512, 6.281], [-2.524, 5.037, 7.02], [-0.005, 5.036, 7.02], [2.513, 5.036, 7.02], [-0.006, 7.55, 7.2], [-0.003, 2.513, 7.202], [-2.515, 7.551, 7.2], [-0.002, 6.199, 8.01], [-0.0, 3.867, 8.007], [-2.524, 6.199, 8.008], [-2.52, 8.906, 8.009], [-0.003, 1.162, 8.008], [-2.524, 3.872, 8.007], [-1.26, 4.233, 8.804], [-1.263, 5.845, 8.817], [-3.78, 4.222, 8.818], [1.257, 4.226, 8.816], [-3.781, 5.835, 8.815], [1.257, 5.841, 8.817], [-1.26, 6.298, 9.819], [-3.777, 3.784, 9.819], [-1.265, 3.784, 9.808], [1.265, 3.795, 9.821], [1.248, 6.268, 9.822], [-3.779, 6.256, 9.822], [-0.755, 7.878, 12.41], [-1.26, 5.07, 12.662], [-3.275, 6.912, 13.087], [1.262, 4.32, 13.535], [-1.015, 2.11, 13.846], [-3.537, 4.662, 14.761], [-1.239, 6.819, 14.833], [-0.738, 4.282, 15.452], [1.65, 5.512, 16.07], [-3.679, 7.623, 16.128], [0.177, 7.621, 17.122], [-2.121, 5.58, 17.137], [-2.011, 9.239, 17.774], [0.239, 4.585, 18.415], [0.03, 1.7, 18.468], [-2.485, 4.238, 19.44], [-2.275, 7.11, 19.493], [0.497, 6.725, 20.109], [0.412, 3.04, 20.764], [-2.378, 10.126, 20.788], [-1.105, 5.089, 21.774], [-0.86, 8.07, 21.796], [-3.28, 6.722, 22.453], [-1.026, 2.098, 23.064], [1.305, 4.241, 23.145], [-1.235, 6.695, 24.09], [-3.474, 4.571, 24.149]]}, "structure_relaxed_in_r2scan": {"lattice_angstrom": [[2.518, 5.035, 0.0], [-5.035, 5.035, 0.0], [1.909, 2.681, 39.186]], "species": ["Ga", "Ga", "Hf", "Hf", "Ga", "Ga", "Hf", "Ga", "H", "H", "H", "H", "H", "H", "C", "C", "C", "C", "C", "C", "C", "C", "C", "C", "C", "C", "C", "C", "C", "C", "C", "C", "C", "C", "C", "C", "C", "C", "C", "C", "C", "C", "C", "C", "C", "C", "C", "C", "C", "C", "C", "C", "C", "C", "C", "C", "C", "C", "C", "C", "C", "C", "C", "C", "C", "C", "C", "C", "C", "C", "C", "C", "C", "C", "C", "C", "C", "C", "C", "C", "C", "C", "C", "C", "C", "C", "C", "C", "C", "C", "C", "C", "C", "C", "C", "C", "C", "C", "C", "C", "C", "C", "C", "C", "C", "C", "C", "C", "C", "C", "C", "C", "C", "C", "C", "C", "C", "C", "C", "C", "C", "C", "C", "C", "C", "C", "C", "C", "C", "C", "C", "C", "C", "C", "H", "H", "H", "H", "H", "H", "Ga", "Hf", "Ga", "Ga", "Hf", "Hf", "Ga", "Ga", "Ga", "Hf", "Hf", "Ga", "Ga", "Hf", "Ga", "Ga", "Hf", "Ga", "Ga", "Hf", "Hf", "Ga", "Ga", "Hf", "Ga", "Ga", "Hf"], "cartesian_positions_angstrom": [[-0.106, 6.578, -14.384], [-0.19, 2.955, -13.891], [2.109, 4.941, -13.706], [-1.882, 4.92, -12.85], [-1.423, 7.85, -12.468], [-3.745, 6.807, -12.157], [-1.477, 1.911, -11.656], [0.377, 4.108, -11.481], [-1.252, 2.526, -8.934], [-3.783, 5.043, -8.947], [1.264, 5.035, -8.945], [-1.267, 7.533, -8.94], [-3.781, 7.526, -8.943], [-1.257, 5.038, -8.949], [-3.778, 5.471, -7.939], [-1.263, 2.068, -7.928], [-1.263, 7.099, -7.933], [1.255, 5.473, -7.939], [-1.261, 5.472, -7.945], [-3.779, 7.099, -7.936], [-0.008, 7.462, -7.126], [-0.003, 0.089, -7.129], [-0.001, 2.427, -7.127], [-0.004, 5.12, -7.132], [-2.517, 5.126, -7.131], [-2.522, 7.461, -7.127], [-2.516, 3.777, -6.32], [-2.516, 8.81, -6.32], [0.003, 3.776, -6.318], [-0.005, 1.256, -6.14], [0.0, 6.288, -6.142], [-2.522, 6.293, -6.144], [1.262, 3.774, -5.392], [-1.256, 3.774, -5.391], [-1.258, 8.809, -5.391], [-3.778, 6.293, -5.294], [-1.263, 6.291, -5.295], [1.256, 6.292, -5.29], [1.257, 2.526, -4.453], [-3.78, 5.024, -4.452], [-1.258, 2.525, -4.451], [-1.258, 5.024, -4.45], [1.261, 5.021, -4.452], [-1.258, 7.56, -4.453], [0.0, 0.0, -3.561], [0.0, 2.518, -3.561], [0.0, 5.036, -3.561], [0.0, 7.553, -3.561], [-2.518, 5.036, -3.561], [-2.518, 7.553, -3.561], [0.0, 1.259, -2.67], [0.0, 3.777, -2.67], [0.0, 6.294, -2.67], [-2.518, 3.777, -2.67], [-2.518, 6.294, -2.67], [-2.518, 8.812, -2.67], [-1.259, 8.812, -1.78], [-3.777, 6.294, -1.78], [1.259, 3.777, -1.78], [-1.259, 1.259, -1.78], [-1.259, 3.777, -1.78], [-1.259, 6.294, -1.78], [-3.777, 5.036, -0.89], [-3.777, 7.553, -0.89], [1.259, 5.036, -0.89], [-1.259, 2.518, -0.89], [-1.259, 5.036, -0.89], [-1.259, 7.553, -0.89], [0.0, 7.553, 0.0], [-2.518, 5.036, 0.0], [-2.518, 7.553, 0.0], [0.0, 0.0, 0.0], [0.0, 2.518, 0.0], [0.0, 5.036, 0.0], [-2.518, 3.777, 0.89], [-2.518, 6.294, 0.89], [-2.518, 8.812, 0.89], [0.0, 1.259, 0.89], [0.0, 3.777, 0.89], [0.0, 6.294, 0.89], [-1.259, 1.259, 1.78], [-1.259, 3.777, 1.78], [-1.259, 6.294, 1.78], [-1.259, 8.812, 1.78], [-3.777, 6.294, 1.78], [1.259, 3.777, 1.78], [-1.259, 2.518, 2.67], [-1.259, 5.036, 2.67], [-1.259, 7.553, 2.67], [-3.777, 5.036, 2.67], [-3.777, 7.553, 2.67], [1.259, 5.036, 2.67], [0.0, 0.0, 3.561], [0.0, 2.518, 3.561], [0.0, 5.036, 3.561], [-2.518, 2.518, 3.561], [-2.518, 5.036, 3.561], [-2.518, 7.553, 3.561], [-2.517, 3.761, 4.45], [-0.006, 6.309, 4.453], [-2.515, 8.797, 4.452], [-0.003, 1.273, 4.451], [-2.519, 6.309, 4.452], [0.003, 3.762, 4.452], [-1.256, 8.797, 5.343], [-3.778, 6.311, 5.341], [-1.262, 6.31, 5.344], [-1.262, 1.271, 5.338], [-1.257, 3.761, 5.338], [1.262, 3.761, 5.34], [-3.774, 5.037, 6.179], [-1.253, 5.034, 6.178], [1.261, 5.035, 6.177], [-1.263, 7.553, 6.289], [-1.26, 2.515, 6.282], [1.253, 2.518, 6.285], [-2.513, 5.035, 7.029], [0.004, 5.033, 7.03], [2.518, 5.037, 7.029], [-0.0, 7.55, 7.211], [-0.004, 2.519, 7.212], [-2.524, 7.556, 7.211], [0.006, 6.201, 8.021], [0.0, 3.866, 8.022], [-2.523, 6.206, 8.02], [-2.517, 8.904, 8.019], [0.003, 1.172, 8.022], [-2.522, 3.864, 8.019], [-1.263, 4.215, 8.829], [-1.26, 5.845, 8.819], [-3.777, 4.228, 8.826], [1.261, 4.223, 8.833], [-3.776, 5.857, 8.84], [1.264, 5.852, 8.834], [-1.261, 6.294, 9.824], [-3.775, 3.793, 9.832], [-1.267, 3.766, 9.834], [1.27, 3.789, 9.838], [1.264, 6.288, 9.838], [-3.778, 6.294, 9.844], [-0.726, 7.891, 12.404], [-1.246, 5.097, 12.549], [-3.202, 6.968, 13.088], [1.223, 4.315, 13.478], [-0.956, 2.108, 13.753], [-3.554, 4.674, 14.673], [-1.215, 6.82, 14.77], [-0.739, 4.289, 15.367], [1.624, 5.536, 15.998], [-3.643, 7.668, 16.069], [0.184, 7.656, 17.052], [-2.121, 5.584, 17.067], [-1.997, 9.303, 17.714], [0.233, 4.64, 18.366], [0.035, 1.748, 18.38], [-2.49, 4.273, 19.384], [-2.264, 7.152, 19.403], [0.522, 6.794, 20.044], [0.415, 3.057, 20.684], [-2.358, 10.175, 20.729], [-1.07, 5.132, 21.693], [-0.875, 8.097, 21.735], [-3.264, 6.76, 22.382], [-1.028, 2.118, 22.984], [1.297, 4.243, 23.075], [-1.226, 6.723, 24.02], [-3.484, 4.608, 24.061]]}}], "run_times": ["structure search with the learned potential PET-MAD (167 atoms): 1,227 s on 16 vCPUs (AMD EPYC).", "r²SCAN relaxation in our DFT code (167 atoms): 510 s on 16 vCPUs (Intel Xeon).", "r²SCAN single point in our DFT code (167 atoms): 365 s on 16 vCPUs (AMD EPYC)."]}